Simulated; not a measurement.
{"formula": "Sb4Se3S3", "space_group": "Pmc2_1", "property": "Raman spectrum", "method": {"name": "harmonic modes at Γ, from force constants by displacements in r²SCAN+rVV10, and Born charges and Raman tensors by perturbation theory in r²SCAN, with Placzek's formula for a powder's areas at 532 nm and 300 K, off resonance", "program": "The DFT code, with our own scripts for the modes, their symmetries and their areas", "known_error": "In our tests on 40 insulators, half of 110 measured Raman lines were met within 1.4%, and nine in ten within 7%; the line of largest area was the one that is measured strongest in 8 of 10 crystals (whose spectra we took from memory), and no efficiency was set against a measured one."}, "notes": ["Strongest means of largest area. Widths aren't calculated, and a narrow line may stand taller.", "Only a few kinds of bond are examined in naming a mode's motion, so it may also stretch others.", "Polar modes are given at their transverse frequencies, with only the Raman area that is scattered within about 15 cm⁻¹ of those. Their longitudinal and oblique waves scatter at other frequencies, and are left out of the lines, the total and the shares.", "The values leave out spin–orbit coupling.", "The remaining notes are on the crystal's structure and ground state.", "Without spin–orbit coupling, a narrow gap in r²SCAN+rVV10 of a compound of Sb, Te, Hg or Tl can be too wide as well as too narrow."], "caution": "Some of these results are doubtful; see the notes after them.", "structure": {"cell": {"a": 3.913, "b": 11.407, "c": 11.611}, "sites": [["Sb", "2a", 0, 0.0885, 0], ["Sb", "2a", 0, 0.2937, 0.3222], ["Sb", "2b", 0.5, 0.2098, 0.6225], ["Sb", "2b", 0.5, 0.4212, 0.9395], ["Se", "2a", 0, 0.049, 0.6869], ["Se", "2a", 0, 0.3815, 0.5285], ["Se", "2b", 0.5, 0.1233, 0.4152], ["S", "2a", 0, 0.3099, 0.8472], ["S", "2b", 0.5, 0.1968, 0.0932], ["S", "2b", 0.5, 0.4454, 0.2651]], "relaxed_in": "r²SCAN+rVV10", "starting_structure": "a calculated one from the Materials Project"}, "values": {"lines_allowed_by_symmetry": 57, "strongest_line_cm-1": 207, "strongest_line_percent_of_area": 20, "strongest_line_efficiency_1e-9_per_cm_per_sr": 27000, "total_efficiency_1e-9_per_cm_per_sr": 140000, "lines": [{"frequency_cm-1": 21, "symmetry": "A2", "area_percent_of_strongest": null, "kinetic_energy_and_motion": "Sb 72%, Se 21%"}, {"frequency_cm-1": 31, "symmetry": "A1", "area_percent_of_strongest": null, "kinetic_energy_and_motion": "Sb 68%, Se 25%"}, {"frequency_cm-1": 38, "symmetry": "B1", "area_percent_of_strongest": null, "kinetic_energy_and_motion": "Sb 94%"}, {"frequency_cm-1": 41, "symmetry": "A2", "area_percent_of_strongest": null, "kinetic_energy_and_motion": "Sb 91%"}, {"frequency_cm-1": 42, "symmetry": "B2", "area_percent_of_strongest": null, "kinetic_energy_and_motion": "Sb 57%, Se 38%"}, {"frequency_cm-1": 44, "symmetry": "B2", "area_percent_of_strongest": null, "kinetic_energy_and_motion": "Sb 79%"}, {"frequency_cm-1": 44, "symmetry": "A1", "area_percent_of_strongest": null, "kinetic_energy_and_motion": "Sb 74%, Se 17%"}, {"frequency_cm-1": 53, "symmetry": "B1", "area_percent_of_strongest": "<1", "kinetic_energy_and_motion": "Sb 90%"}, {"frequency_cm-1": 55, "symmetry": "A2", "area_percent_of_strongest": 2, "kinetic_energy_and_motion": "Sb 90%"}, {"frequency_cm-1": 61, "symmetry": "B2", "area_percent_of_strongest": "<1", "kinetic_energy_and_motion": "Sb 70%, Se 16%"}, {"frequency_cm-1": 61, "symmetry": "A2", "area_percent_of_strongest": 70, "kinetic_energy_and_motion": "Sb 89%"}, {"frequency_cm-1": 61, "symmetry": "A1", "area_percent_of_strongest": 2, "kinetic_energy_and_motion": "Sb 54%, Se 32%"}, {"frequency_cm-1": 61, "symmetry": "B1", "area_percent_of_strongest": 1, "kinetic_energy_and_motion": "Sb 89%"}, {"frequency_cm-1": 65, "symmetry": "A1", "area_percent_of_strongest": 1, "kinetic_energy_and_motion": "Sb 70%, Se 22%"}, {"frequency_cm-1": 68, "symmetry": "B2", "area_percent_of_strongest": "<1", "kinetic_energy_and_motion": "Sb 57%, Se 23%, S 20%"}, {"frequency_cm-1": 69, "symmetry": "A1", "area_percent_of_strongest": "<1", "kinetic_energy_and_motion": "Sb 74%, Se 15%"}, {"frequency_cm-1": 82, "symmetry": "B2", "area_percent_of_strongest": 12, "kinetic_energy_and_motion": "Sb 70%, Se 21%"}, {"frequency_cm-1": 85, "symmetry": "B1", "area_percent_of_strongest": "<1", "kinetic_energy_and_motion": "Se 57%, Sb 38%; stretches Sb–Se"}, {"frequency_cm-1": 91, "symmetry": "A2", "area_percent_of_strongest": "<1", "kinetic_energy_and_motion": "Se 67%, Sb 28%; stretches Sb–Se"}, {"frequency_cm-1": 92, "symmetry": "A1", "area_percent_of_strongest": 5, "kinetic_energy_and_motion": "Sb 63%, Se 29%"}, {"frequency_cm-1": 97, "symmetry": "B2", "area_percent_of_strongest": "<1", "kinetic_energy_and_motion": "Sb 60%, Se 34%"}, {"frequency_cm-1": 111, "symmetry": "B2", "area_percent_of_strongest": "<1", "kinetic_energy_and_motion": "Sb 67%, S 20%"}, {"frequency_cm-1": 112, "symmetry": "A1", "area_percent_of_strongest": 9, "kinetic_energy_and_motion": "Sb 75%, Se 16%"}, {"frequency_cm-1": 115, "symmetry": "B2", "area_percent_of_strongest": "<1", "kinetic_energy_and_motion": "Se 56%, Sb 28%, S 16%"}, {"frequency_cm-1": 116, "symmetry": "B1", "area_percent_of_strongest": 2, "kinetic_energy_and_motion": "Se 98%; stretches Sb–Se"}, {"frequency_cm-1": 117, "symmetry": "A1", "area_percent_of_strongest": 28, "kinetic_energy_and_motion": "Se 82%; stretches Sb–Se"}, {"frequency_cm-1": 118, "symmetry": "A2", "area_percent_of_strongest": 3, "kinetic_energy_and_motion": "Se 98%; stretches Sb–Se"}, {"frequency_cm-1": 119, "symmetry": "B2", "area_percent_of_strongest": 3, "kinetic_energy_and_motion": "Se 40%, Sb 35%, S 25%"}, {"frequency_cm-1": 123, "symmetry": "A1", "area_percent_of_strongest": 6, "kinetic_energy_and_motion": "S 48%, Sb 39%"}, {"frequency_cm-1": 132, "symmetry": "A2", "area_percent_of_strongest": 28, "kinetic_energy_and_motion": "Se 92%; stretches Sb–Se"}, {"frequency_cm-1": 132, "symmetry": "B1", "area_percent_of_strongest": 1, "kinetic_energy_and_motion": "Se 92%; stretches Sb–Se"}, {"frequency_cm-1": 148, "symmetry": "B2", "area_percent_of_strongest": 1, "kinetic_energy_and_motion": "Se 64%, Sb 19%, S 17%; stretches Sb–Se"}, {"frequency_cm-1": 148, "symmetry": "A1", "area_percent_of_strongest": 6, "kinetic_energy_and_motion": "Se 66%, S 18%, Sb 16%; stretches Sb–Se"}, {"frequency_cm-1": 161, "symmetry": "A1", "area_percent_of_strongest": 10, "kinetic_energy_and_motion": "S 77%"}, {"frequency_cm-1": 163, "symmetry": "B2", "area_percent_of_strongest": 5, "kinetic_energy_and_motion": "S 79%"}, {"frequency_cm-1": 179, "symmetry": "A1", "area_percent_of_strongest": 5, "kinetic_energy_and_motion": "Se 69%, S 16%; stretches Sb–Se"}, {"frequency_cm-1": 182, "symmetry": "B1", "area_percent_of_strongest": 1, "kinetic_energy_and_motion": "S 85%; stretches Sb–S"}, {"frequency_cm-1": 183, "symmetry": "A2", "area_percent_of_strongest": 29, "kinetic_energy_and_motion": "S 88%; stretches Sb–S"}, {"frequency_cm-1": 183, "symmetry": "B2", "area_percent_of_strongest": 2, "kinetic_energy_and_motion": "Se 68%, S 20%; stretches Sb–Se"}, {"frequency_cm-1": 195, "symmetry": "A1", "area_percent_of_strongest": 9, "kinetic_energy_and_motion": "Se 41%, Sb 36%, S 23%; stretches Sb–Se"}, {"frequency_cm-1": 196, "symmetry": "B2", "area_percent_of_strongest": 2, "kinetic_energy_and_motion": "Se 44%, Sb 37%, S 18%; stretches Sb–Se"}, {"frequency_cm-1": 205, "symmetry": "A2", "area_percent_of_strongest": "<1", "kinetic_energy_and_motion": "S 89%; stretches Sb–S"}, {"frequency_cm-1": 206, "symmetry": "B1", "area_percent_of_strongest": 9, "kinetic_energy_and_motion": "S 89%; stretches Sb–S"}, {"frequency_cm-1": 207, "symmetry": "A1", "area_percent_of_strongest": 100, "kinetic_energy_and_motion": "Se 63%, Sb 35%; stretches Sb–Se"}, {"frequency_cm-1": 213, "symmetry": "B2", "area_percent_of_strongest": 7, "kinetic_energy_and_motion": "Se 60%, Sb 37%; stretches Sb–Se"}, {"frequency_cm-1": 215, "symmetry": "A1", "area_percent_of_strongest": 4, "kinetic_energy_and_motion": "Se 53%, Sb 35%; stretches Sb–Se"}, {"frequency_cm-1": 215, "symmetry": "B2", "area_percent_of_strongest": 4, "kinetic_energy_and_motion": "Se 57%, Sb 36%; stretches Sb–Se"}, {"frequency_cm-1": 218, "symmetry": "B1", "area_percent_of_strongest": 22, "kinetic_energy_and_motion": "S 91%; stretches Sb–S"}, {"frequency_cm-1": 220, "symmetry": "A2", "area_percent_of_strongest": 52, "kinetic_energy_and_motion": "S 91%; stretches Sb–S"}, {"frequency_cm-1": 244, "symmetry": "B2", "area_percent_of_strongest": 1, "kinetic_energy_and_motion": "S 83%, Sb 15%; stretches Sb–S"}, {"frequency_cm-1": 248, "symmetry": "A1", "area_percent_of_strongest": 4, "kinetic_energy_and_motion": "S 75%, Sb 19%; stretches Sb–S"}, {"frequency_cm-1": 265, "symmetry": "B2", "area_percent_of_strongest": "<1", "kinetic_energy_and_motion": "S 79%, Sb 15%; stretches Sb–S"}, {"frequency_cm-1": 271, "symmetry": "A1", "area_percent_of_strongest": "<1", "kinetic_energy_and_motion": "S 84%; stretches Sb–S"}, {"frequency_cm-1": 281, "symmetry": "A1", "area_percent_of_strongest": 44, "kinetic_energy_and_motion": "S 81%, Sb 18%; stretches Sb–S"}, {"frequency_cm-1": 284, "symmetry": "B2", "area_percent_of_strongest": 7, "kinetic_energy_and_motion": "S 79%, Sb 19%; stretches Sb–S"}, {"frequency_cm-1": 300, "symmetry": "A1", "area_percent_of_strongest": 2, "kinetic_energy_and_motion": "S 80%, Sb 19%; stretches Sb–S"}, {"frequency_cm-1": 312, "symmetry": "B2", "area_percent_of_strongest": 1, "kinetic_energy_and_motion": "S 81%, Sb 17%; stretches Sb–S"}], "optical_modes_by_where_symmetry_allows_them": {"Raman": "10A2", "Raman and infrared": "19A1 + 9B1 + 19B2"}, "mean_electronic_permittivity": 13.53}, "ground_state": {"method": "r²SCAN+rVV10", "program": "dft", "energy_above_hull_meV_per_atom": 7, "magnetic_order": "none"}, "notes_on_the_results": {"notes": ["Its lines under 50 cm⁻¹ aren't counted among the strongest, in the shares or in the efficiencies. They lie close to the laser's own line, and their areas go nearly as the inverse square of an unsure frequency. As calculated, and in percent of the strongest line above 50 cm⁻¹, those areas are under 1 at 21, 2 at 31, 9 at 38, 47 at 41, 4 at 42, 3 at 44 and 58 at 44 cm⁻¹.", "The line at 61 cm⁻¹ is 70% as strong as the strongest, so the calculation's error could make them change places.", "In the vibration at 207 cm⁻¹, with the largest move of an atom taken as 0.1 Å, the first-order changes of length include 0.00 to +0.02 Å for Sb–S (2.53 to 2.69 Å long, and changing most at 2.57) and −0.01 to +0.16 Å for Sb–Se (2.60 to 2.98 Å long, and changing most at 2.60).", "For the three strongest lines above 50 cm⁻¹, the sites with at least 15% of the kinetic energy are: Se3 (40%), Se2 (23%) and Sb3 (22%) in the A1 line at 207 cm⁻¹; Sb4 (55%) and Sb1 (32%) in the A2 line at 61 cm⁻¹; S2 (59%) and S1 (30%) in the A2 line at 220 cm⁻¹. An element's sites are numbered in the structure's order.", "With a least direct gap of only 1.26 eV in r²SCAN+rVV10, the Raman strengths are rough, and in our test a gap of 1.2 eV gave ZnO the wrong strongest line. They grow fast as a gap narrows, so any error in the gap shows in them, and a laser of 2.33 eV that is near the real gap, or above it, gives other strengths, by resonance.", "A separate calculation of its harmonic spectrum, by frozen waves, found no imaginary mode at its own wavevectors."]}, "run_times": {"this_property": ["r²SCAN+rVV10 finite-difference Γ-point phonons with their ground state, 2 runs (20 atoms): 5.9 min (40 k-points) and 22 min (162 k-points) on 16 vCPUs (AMD EPYC).", "r²SCAN DFPT permittivity and Born charges with their ground state (20 atoms, 40 k-points, 160-point k-mesh for the density and further k-points of its own for the field's response): 30 min on 4 vCPUs (Intel Xeon Platinum 8375C).", "r²SCAN DFPT Raman tensors and χ⁽²⁾ with their ground state (20 atoms, 24 k-points, 192-point k-mesh for the density and further k-points of its own for the field's response): 19 min on 16 vCPUs (AMD EPYC).", "Together these used 15 vCPU-hours."]}}